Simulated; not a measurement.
{"formula": "Zr4NbRh3", "space_group": "P4/mmm", "property": "optical response and colour of a metal", "method": {"name": "r²SCAN", "program": "dft", "known_error": "In our tests on 21 metals, its reflectance near 633 nm missed the measured one by 4 percentage points in the median, but by 19 to 28 in copper, TiN and AuAl₂, and in an earlier test by 38 in VN."}, "notes": ["The spectrum is that of independent particles, without local fields or spin–orbit coupling. The free electrons' damping isn't calculated, but taken as 0.1 eV. The transitions between bands are smeared by 0.1 eV, and their lifetimes, which would smooth peaks and dips, are left out.", "A reflectance is a flat surface's at normal incidence, and the colour is that of its mirror reflection in daylight. They and ε are means over polarisations. The film is free-standing and has that mean ε, and the sunlight is AM1.5G. The sphere is far smaller than the wavelength, and a value for a range is a mean over photon energy. The dip is the lowest clear local minimum from 390 to 750 nm, and its place is only rough.", "The lowest plasmon is taken as the first energy at which ε₁ rises through zero with an ε₂ under 2, or under 5 if that zero is sharp. The strongest peak of energy loss can lie far higher. Over 8 eV ε₁ often grazes zero, so the plasmon can be many eV wide, and another zero could have counted. Its energy hasn't been tested against measurement."], "structure": {"cell": {"a": 3.337, "c": 13.122}, "sites": [["Zr", "2g", 0, 0, 0.1323], ["Zr", "2g", 0, 0, 0.3777], ["Nb", "1c", 0.5, 0.5, 0], ["Rh", "1d", 0.5, 0.5, 0.5], ["Rh", "2h", 0.5, 0.5, 0.263]], "relaxed_in": "r²SCAN", "starting_structure": "a calculated one from the Alexandria database"}, "values": {"unscreened_plasma_energy_of_free_electrons_eV": 4.27, "least_unscreened_plasma_energy_over_polarisations_eV": 2.6, "polarisation_of_plasmon_and_onset": "across c", "lowest_plasmon_eV": 11.3, "interband_onset_eV": null, "reflectance_percent": {"450 nm": 45, "550 nm": 56, "633 nm": 62, "650 nm": 63}, "permittivity_at_633_nm": {"ε1": -6.8, "ε2": 21}, "dip_in_reflectance": {"wavelength_nm": 420, "reflectance_percent": 44}, "interband_ε2": {"0.5 eV": 94, "0.75 eV": 64, "1 eV": 48, "1.25 eV": 34, "1.5 eV": 29, "2 eV": 20, "3 eV": 14, "5 eV": 12}, "plasmonic_quality_−ε1/ε2_at_633_nm": 0.33, "colour_CIELAB": {"L*": 80, "a*": 2, "b*": 11, "C*": 11}, "sunlight_absorbed_by_an_opaque_piece_percent": 37, "daylight_through_a_10_nm_film_percent": 26, "width_of_hyperbolic_range_eV": 0.0, "absorption_of_a_small_sphere_in_water_um2_per_um3": {"400 to 700 nm": 16, "700 to 1350 nm": 4.1}, "mean_interband_ε2_from_800_to_2500_nm": 50}, "ground_state": {"method": "r²SCAN", "program": "dft", "energy_above_hull_meV_per_atom": 50, "magnetic_order": "none"}, "notes_on_the_results": {"notes": ["The free electrons' plasma energy is 4.27 eV (4.9 across c and 2.6 along c). The plasmon is given for light polarised across c, where the crystal conducts best. That polarisation's ε₁ first rises through zero at 2.59 eV, but with an ε₂ of 13 that is too damped to count as a plasmon. The lowest zero that is sharp, or has little loss, is the plasmon at 11.30 eV.", "Up to 8 eV, the mean ε₂ of the transitions between bands has a local peak of 18 at 4.1 eV. For light polarised across c, the ε₂ of the transitions between bands is already over 1 at 0.3 eV, the lowest energy that is looked at, so no onset is given. A clear window, in which it stays under 1 just above the plasmon, is looked for only where the plasmon lies under 5 eV.", "The absorption of a small sphere of it in water has no strong, clear peak between 0.5 and 5 eV, but rises to 43 μm² per μm³ by 5 eV. The sphere's plasmon needs ε₁ near −3.5 and a small ε₂.", "From 4.07 eV to 4.25 eV, ε₁ is negative for one polarisation and positive for another. But to count as hyperbolic it has to be larger in size than ε₂ in both, and no such range is 0.05 eV wide. Within that stretch it comes nearest at 4.12 eV, where ε is 1.5 + 17i across c and −2.0 + 21i along c."]}, "run_times": {"this_property": ["r²SCAN single point with independent-particle optics (8 atoms, 392 k-points, 144 bands, k·p interpolation between the k-points): 85 s on 4 vCPUs (AMD EPYC)."]}}